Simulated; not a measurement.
{"material": "amorphous SiO₂/largely crystalline HfO₂ with an oxide layer of 50% Ge and 50% Pm", "family": "dipole layers between amorphous silica and largely crystalline hafnia", "design": {"dopant": "Pm", "codopant": "Ge", "share": 50}, "added_cations_1e14_per_cm2": {"Ge": 3.63, "Pm": 3.63}, "method": "Learned potentials made this structure. NEP89 quenched the two films, and PET-MAD relaxed them, and then, with every mass set to 25 u, melted the middle of the stack at 5000 K, held it at 3200 K for 4.5 ps, cooled it to 1400 K in 9 ps and then to 100 K, and relaxed it. r²SCAN in our DFT code at 500 eV (PAW, Γ point, dipole correction) then relaxed it for up to 12 steps, towards 0.12 eV/Å. Atoms tagged 0 stayed where the potentials put them, and those tagged 2 moved as one body. The undoped stacks' and crystalline oxides' values were calculated beforehand in our DFT code, with the same PAW files. A threshold shift is the vacuum step of a blank, which is the same stack with a layer of HfO₂, less this stack's. The learned potential is poor for open 4f shells, so it melted La in place of Pm, and only the DFT relaxation tells the two apart. There Pm is trivalent, with its 4f electrons held in the core, so their levels are left out of the gap.", "check_against_measurements": "This method missed its check: for six elements, differences between mean shifts were 0.32 V off, where 0.25 was allowed and predicting no change gives 0.44. That supports a large change's direction, and not its size. The other quantities are unchecked. No measured shift was compared for Ge. No measured shift was compared for Pm.", "limits": "There is no silicon channel, gate metal or fixed charge, and the layer was put at the interface by hand. The potentials have no explicit long-range electrostatics. PET-MAD's energies favour large dipoles more than r²SCAN's do, so it probably exaggerates differences between layers. The slab's free faces can set its gap. The melt's height is fixed by an assumed volume for each oxide, which the added thickness mostly repeats.", "note": "This is one small glass. Its step scatters from glass to glass by 0.6 to 1.2 V, depending on the layer, so only the mean of many is a prediction. A state's shares are as our DFT code divides it among the atoms, and another division would give other shares.", "caution": "Some of these results are doubtful; see the notes after them.", "zero_of_the_shifts": "The blank only adds HfO₂ to HfO₂, which should shift nothing, yet its vacuum step lies 0.26 ± 0.05 V from that of the stack with no layer, for an unknown cause. So the zero of these shifts is unsure by about that much, and those from the blank were mostly more negative than the measured ones. This layer's mean shift is negative from the blank and positive from the stack with no layer, so the calculation doesn't show which way it moves a threshold.", "threshold_shift_of_all_cells_V": {"mean": -0.233, "standard_error": 0.072, "cells": 126, "mean_from_the_stack_with_no_layer": 0.036}, "r2SCAN": {"vacuum_step_hafnia_less_silica_eV": -0.959, "slab_gap_eV": 4.083, "highest_filled_state_shares": {"O": 0.95, "Si": 0.0, "Hf": 0.05, "Ge": 0.0, "Pm": 0.0}, "lowest_empty_state_shares": {"O": 0.5, "Si": 0.01, "Hf": 0.38, "Ge": 0.08, "Pm": 0.03}, "threshold_shift_V": -0.718, "largest_force_left_eV_per_angstrom": 0.115, "dopants": {"Ge": {"effective_coordination_number": 4.14, "oxygen_bond_angstrom": 1.775, "share_of_its_oxygens_on_Si": 0.2, "share_of_its_oxygens_on_Hf": 0.47}, "Pm": {"effective_coordination_number": 5.61, "oxygen_bond_angstrom": 2.372, "share_of_its_oxygens_on_Si": 0.59, "share_of_its_oxygens_on_Hf": 0.32}}, "Si_O_Si_bridges": 42, "oxygens_on_one_Si": 12, "O_O_bonds": 0}, "structure_from_the_learned_potentials": {"cell_angstrom": [10.5, 10.5, 29.0], "elements": "O O O O Si O O Si Si Si O O Si O O O O Si Si O O O O O Si Si O Si O O O O O Si Si Si O Si Si Si Si O O O O O O Si O O O O O O O O O O Si Si Si O O Si O O Si O O O Si O O O Hf O O Hf O O O Hf O O Hf O Hf Hf O O O O Hf Hf Hf O O O Hf Hf O O O O O O O Hf Hf Hf Hf O O Hf Hf O O O O Hf O O Hf Hf O Hf O Hf O O O Hf O O O O O O Hf O O O O O O Ge O O Pm O O O Ge Ge Pm O O O Pm O Pm O O O Ge O", "tags": "0100101111100111011011101001101010000000011100100110101000010000011011102121121212222122211211122112222222111111122211111211211212121212222212111111111111111111111111", "positions_angstrom": [[6.782, 2.084, 7.568], [6.731, 8.882, 12.802], [2.41, 1.189, 8.365], [6.141, 0.869, 5.328], [5.877, 7.617, 13.398], [6.708, 7.78, 6.597], [2.472, 6.885, 11.02], [1.062, 7.463, 11.591], [9.556, 4.537, 9.577], [8.291, 9.178, 12.436], [2.151, 3.283, 12.017], [4.824, 8.987, 5.449], [7.979, 6.825, 7.015], [4.727, 2.767, 12.498], [4.734, 6.115, 10.013], [8.87, 5.846, 10.308], [10.348, 5.186, 8.25], [2.478, 0.454, 9.836], [9.103, 7.405, 9.898], [9.706, 1.882, 7.971], [1.272, 1.217, 10.641], [2.425, 5.321, 16.294], [0.17, 3.752, 10.378], [5.014, 4.557, 7.765], [7.861, 2.223, 10.478], [10.426, 5.354, 6.635], [1.465, 5.712, 6.183], [0.818, 2.588, 11.363], [2.131, 9.414, 9.39], [2.702, 5.34, 8.46], [0.153, 7.661, 10.219], [10.083, 3.88, 6.078], [5.536, 8.17, 14.896], [9.359, 0.531, 8.805], [7.016, 2.098, 5.955], [4.957, 0.007, 6.056], [5.346, 5.989, 5.507], [6.513, 0.741, 8.425], [1.21, 9.049, 8.088], [5.143, 7.518, 6.116], [9.977, 2.309, 6.424], [8.418, 8.463, 10.952], [0.42, 6.382, 12.612], [8.235, 3.543, 9.589], [9.336, 6.486, 6.139], [7.905, 10.429, 8.444], [3.806, 0.487, 10.714], [2.366, 6.455, 7.334], [0.948, 1.643, 6.089], [9.245, 8.624, 13.626], [6.48, 1.39, 9.967], [7.331, 5.355, 7.204], [7.995, 9.284, 16.147], [8.602, 1.874, 5.615], [3.932, 3.652, 10.088], [1.222, 7.476, 7.879], [6.362, 3.542, 5.555], [3.753, 7.246, 6.98], [2.174, 0.802, 6.769], [3.964, 6.511, 11.414], [5.979, 4.816, 6.485], [10.334, 9.829, 8.364], [5.356, 10.391, 7.654], [4.13, 4.898, 9.082], [1.809, 9.721, 6.741], [10.463, 9.186, 15.917], [3.652, 3.644, 11.706], [3.577, 0.885, 5.949], [1.319, 8.878, 12.314], [3.996, 5.144, 12.323], [9.144, 8.506, 15.252], [8.545, 7.534, 8.334], [7.509, 5.386, 21.845], [6.633, 6.22, 13.48], [2.257, 6.505, 22.142], [2.862, 7.48, 14.715], [3.109, 7.457, 17.57], [9.259, 1.253, 22.143], [0.383, 6.692, 18.016], [7.507, 7.912, 21.653], [9.322, 1.535, 19.981], [4.007, 3.921, 23.242], [3.999, 2.664, 21.659], [5.758, 7.877, 23.605], [2.257, 1.256, 22.143], [5.999, 8.38, 18.104], [5.759, 6.503, 22.137], [4.007, 9.17, 23.24], [2.26, 5.071, 23.672], [10.324, 1.75, 17.478], [5.226, 6.001, 16.286], [0.504, 7.911, 21.656], [7.375, 2.085, 19.45], [6.736, 7.627, 16.411], [4.096, 7.798, 19.357], [5.761, 5.069, 23.665], [0.505, 2.662, 21.661], [3.836, 9.676, 19.309], [9.547, 10.354, 17.473], [5.758, 1.254, 22.142], [9.258, 2.626, 23.613], [2.255, 7.878, 23.611], [5.758, 10.318, 23.668], [2.259, 10.32, 23.669], [4.007, 0.139, 21.85], [7.507, 2.661, 21.658], [5.875, 0.876, 20.062], [9.334, 5.313, 18.327], [5.929, 4.646, 18.015], [2.132, 5.424, 18.392], [4.131, 1.116, 19.025], [3.697, 0.398, 14.246], [5.472, 2.865, 18.703], [0.507, 9.167, 23.24], [7.508, 9.166, 23.238], [9.258, 10.316, 23.67], [6.777, 3.775, 16.403], [2.305, 1.494, 19.904], [7.832, 4.006, 18.95], [8.546, 2.662, 16.272], [7.494, 6.33, 17.958], [7.508, 0.137, 21.851], [0.609, 2.334, 19.275], [7.424, 7.772, 19.532], [9.257, 7.875, 23.608], [0.338, 8.099, 19.472], [9.191, 6.719, 19.995], [7.509, 3.92, 23.238], [3.936, 3.075, 15.457], [9.257, 5.069, 23.667], [8.411, 3.456, 14.259], [0.508, 3.918, 23.245], [2.183, 6.931, 19.93], [5.757, 2.629, 23.61], [8.286, 0.257, 12.533], [0.508, 0.135, 21.85], [0.51, 5.384, 21.852], [2.256, 2.628, 23.615], [9.26, 6.503, 22.138], [3.999, 7.914, 21.656], [0.679, 9.775, 18.566], [4.007, 5.388, 21.85], [6.091, 1.589, 14.637], [8.697, 6.973, 15.56], [5.747, 6.762, 20.071], [3.588, 6.728, 16.05], [9.132, 1.196, 14.977], [9.581, 4.372, 16.625], [10.22, 5.1, 14.273], [8.836, 9.066, 18.927], [2.194, 3.27, 17.808], [0.43, 4.353, 19.237], [2.327, 3.495, 16.057], [8.798, 1.846, 13.334], [5.361, 0.585, 12.328], [7.57, 2.553, 12.036], [1.089, 3.338, 14.929], [10.324, 2.358, 12.619], [6.03, 4.072, 14.122], [4.202, 0.828, 17.054], [1.867, 9.468, 14.31], [7.848, 1.253, 17.665], [4.646, 7.66, 12.314], [4.077, 5.291, 18.676], [4.568, 1.353, 15.442], [9.108, 1.169, 10.277]]}, "structure_after_r2SCAN": {"cell_angstrom": [10.5, 10.5, 29.0], "elements": "O O O O Si O O Si Si Si O O Si O O O O Si Si O O O O O Si Si O Si O O O O O Si Si Si O Si Si Si Si O O O O O O Si O O O O O O O O O O Si Si Si O O Si O O Si O O O Si O O O Hf O O Hf O O O Hf O O Hf O Hf Hf O O O O Hf Hf Hf O O O Hf Hf O O O O O O O Hf Hf Hf Hf O O Hf Hf O O O O Hf O O Hf Hf O Hf O Hf O O O Hf O O O O O O Hf O O O O O O Ge O O Pm O O O Ge Ge Pm O O O Pm O Pm O O O Ge O", "tags": "0100101111100111011011101001101010000000011100100110101000010000011011102121121212222122211211122112222222111111122211111211211212121212222212111111111111111111111111", "positions_angstrom": [[6.782, 2.084, 7.568], [6.541, 8.853, 12.863], [2.41, 1.189, 8.365], [6.141, 0.869, 5.328], [5.666, 7.608, 13.482], [6.708, 7.78, 6.597], [2.353, 6.73, 11.038], [0.959, 7.289, 11.716], [9.542, 4.529, 9.543], [8.08, 9.036, 12.329], [2.124, 3.216, 11.944], [4.824, 8.987, 5.449], [7.979, 6.825, 7.015], [4.723, 2.675, 12.478], [4.681, 6.115, 10.031], [8.84, 5.796, 10.283], [10.348, 5.186, 8.25], [2.488, 0.421, 9.815], [9.018, 7.369, 9.915], [9.706, 1.882, 7.971], [1.238, 1.145, 10.612], [2.375, 4.795, 16.038], [0.193, 3.686, 10.299], [5.014, 4.557, 7.765], [7.827, 2.234, 10.402], [10.426, 5.354, 6.635], [1.465, 5.712, 6.183], [0.801, 2.544, 11.28], [2.137, 9.388, 9.386], [2.702, 5.34, 8.46], [0.026, 7.707, 10.4], [10.083, 3.88, 6.078], [5.259, 8.048, 14.998], [9.359, 0.531, 8.805], [7.016, 2.098, 5.955], [4.957, 0.007, 6.056], [5.346, 5.989, 5.507], [6.513, 0.741, 8.425], [1.21, 9.049, 8.088], [5.143, 7.518, 6.116], [9.977, 2.309, 6.424], [8.099, 8.363, 10.849], [0.324, 6.116, 12.614], [8.208, 3.537, 9.533], [9.336, 6.486, 6.139], [7.905, 10.429, 8.444], [3.83, 0.477, 10.649], [2.366, 6.455, 7.334], [0.948, 1.643, 6.089], [9.105, 8.366, 13.347], [6.443, 1.389, 9.94], [7.331, 5.355, 7.204], [8.106, 8.652, 15.87], [8.602, 1.874, 5.615], [3.952, 3.621, 10.063], [1.222, 7.476, 7.879], [6.362, 3.542, 5.555], [3.753, 7.246, 6.98], [2.174, 0.802, 6.769], [3.856, 6.418, 11.423], [5.979, 4.816, 6.485], [10.334, 9.829, 8.364], [5.356, 10.391, 7.654], [4.13, 4.898, 9.082], [1.809, 9.721, 6.741], [10.58, 8.789, 15.546], [3.669, 3.559, 11.673], [3.577, 0.885, 5.949], [1.341, 8.623, 12.542], [4.002, 5.042, 12.311], [9.301, 7.99, 14.911], [8.545, 7.534, 8.334], [7.539, 4.779, 21.504], [6.545, 6.287, 13.817], [2.287, 5.898, 21.8], [2.871, 6.867, 14.421], [3.093, 6.981, 17.255], [9.289, 0.646, 21.802], [0.418, 6.149, 17.711], [7.537, 7.305, 21.312], [9.345, 0.939, 19.658], [4.037, 3.314, 22.9], [4.029, 2.058, 21.317], [5.787, 7.27, 23.263], [2.287, 0.649, 21.802], [6.021, 7.744, 17.768], [5.789, 5.896, 21.795], [4.036, 8.563, 22.898], [2.29, 4.464, 23.33], [10.343, 1.218, 17.202], [5.209, 5.446, 15.99], [0.534, 7.304, 21.314], [7.399, 1.54, 19.148], [6.796, 7.049, 15.996], [4.156, 7.217, 19.0], [5.79, 4.462, 23.324], [0.535, 2.055, 21.319], [3.909, 9.109, 18.962], [9.591, 9.832, 17.175], [5.788, 0.647, 21.8], [9.288, 2.019, 23.272], [2.285, 7.271, 23.27], [5.787, 9.711, 23.327], [2.288, 9.713, 23.328], [4.037, -0.468, 21.508], [7.537, 2.055, 21.316], [5.915, 0.3, 19.725], [9.368, 4.773, 18.044], [5.931, 4.188, 17.852], [2.096, 4.872, 18.125], [4.156, 0.566, 18.741], [3.871, 0.077, 13.961], [5.496, 2.384, 18.487], [0.537, 8.56, 22.899], [7.538, 8.559, 22.897], [9.288, 9.709, 23.329], [6.771, 3.373, 16.218], [2.316, 0.877, 19.601], [7.898, 3.459, 18.655], [8.508, 2.221, 16.067], [7.6, 5.824, 17.569], [7.538, -0.47, 21.51], [0.64, 1.772, 18.988], [7.458, 7.225, 19.165], [9.287, 7.268, 23.266], [0.366, 7.557, 19.153], [9.219, 6.162, 19.672], [7.539, 3.313, 22.897], [4.07, 2.703, 15.31], [9.286, 4.462, 23.326], [8.361, 3.237, 14.14], [0.538, 3.311, 22.903], [2.204, 6.378, 19.617], [5.786, 2.022, 23.268], [8.112, 0.143, 12.329], [0.538, -0.472, 21.509], [0.54, 4.777, 21.51], [2.286, 2.022, 23.274], [9.289, 5.896, 21.797], [4.029, 7.307, 21.314], [0.723, 9.226, 18.227], [4.036, 4.781, 21.509], [6.218, 1.36, 14.429], [9.022, 6.424, 15.174], [5.832, 6.078, 19.698], [3.58, 6.169, 15.791], [9.11, 0.894, 14.7], [9.684, 3.843, 16.363], [10.35, 4.562, 14.134], [8.892, 8.517, 18.625], [2.254, 2.713, 17.582], [0.442, 3.789, 18.965], [2.402, 2.967, 15.838], [8.724, 1.679, 13.155], [5.432, 0.561, 12.172], [7.492, 2.496, 11.961], [1.202, 2.736, 14.692], [10.231, 2.378, 12.493], [6.056, 3.845, 14.07], [4.239, 0.358, 16.757], [2.237, 8.99, 14.427], [7.852, 0.714, 17.365], [4.54, 7.571, 12.319], [4.057, 4.826, 18.364], [4.703, 0.997, 15.211], [9.092, 1.193, 10.259]]}, "notes_on_the_results": {"known_limit": "Where our DFT code holds a lanthanide's 4f shell in the core, it uses pslibrary's PAW files with an added f projector. That projector was set by agreement with VASP, so a repeat in VASP isn't wholly independent. "}, "run_times": ["melt and quench of 2 cells with the learned potential PET-MAD, 64 runs (166 atoms): 2,229 to 7,440 s each on 4 vCPUs (AMD EPYC, Intel Xeon).", "r²SCAN relaxation in our DFT code, 127 runs (166 atoms): 146 to 2,264 s each on 16 vCPUs (AMD EPYC, Intel Xeon).", "HSE06 single point in our DFT code, 4 runs (166 atoms): 524 to 1,050 s each on 16 vCPUs (AMD EPYC, Intel Xeon)."]}